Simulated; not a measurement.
{"formula": "MgTiIrGa", "space_group": "F-43m", "property": "lattice thermal conductivity", "of": {"temperature_K": 300}, "method": {"name": "the phonons' Boltzmann equation with three-phonon, four-phonon and isotope scattering but none by electrons, and wave-like tunnelling between branches, on forces from r²SCAN", "program": "The DFT code, phono3py 4.13 and FourPhonon 1.3, with our own scripts for the force constants", "known_error": "In our test on six metals, against the lattice's part in published calculations that have the electrons' scattering, three came within 15% and three were about 2 to 4 times too high, and four carbides and nitrides that we checked for their high values were 4 to 9 times too high."}, "notes": ["The crystal is taken as perfectly ordered, and any mixing of its elements on one kind of site, as in a solid solution, would usually lower the conductivity, and greatly if their masses differ widely.", "The conductivity is a mean over directions, for the perfect lattice as it is at 0 K, whether or not that survives to this temperature.", "The force constants were fitted to the forces in 84 randomly displaced supercells, without the long-range forces of Born charges, which need a gap.", "In r²SCAN the crystal has no gap, or one of under 0.1 eV. Heat that electrons carry, which is most of a good metal's, is left out, and so is their scattering of phonons. In our test, InAs, InSb and black phosphorus, whose calculated gaps are under 0.1 eV, came within 13% of their measured conductivities. Cu, TiC and θ-TaN came within 15% of the lattice's part in published calculations that have that scattering, but W was 4 times as high. Al was about 2 to 3.5 times as high as published even without it. TiN, HfN, TaC and NbC, which were checked for their high values, were 4 to 9 times as high as published lattice parts.", "The strongest bonds set the cubic forces' share, which says little of a loosely held atom.", "The carriers' medians are weighted by the heat that each mode carries, and that of the free path needn't be the product of the other two. These medians follow whichever modes still carry the heat, so more scattering can raise them.", "Branches are counted from the lowest at each wavevector.", "The phonons' mesh has 3,375 wavevectors, and a listed mode's share of the heat is that of all its equivalent wavevectors together. The modes nearest Γ also stand for the longer waves that the mesh misses, so their shares, and those of the lowest frequencies, depend on the mesh. The four-phonon rates are sampled at random, so the lifetime and share of a mode that is scattered mostly that way can be far off.", "Tunnelling between branches is in the conductivity, and is left out of the shares of the heat and of the medians.", "The heat capacity and the diffusivity too are the vibrations' alone.", "The supercells' electrons are smeared by 0.2 eV, which weakens any anomaly that comes from the Fermi surface.", "Wavevectors q are in the reciprocal axes of the conventional cell.", "The values leave out spin–orbit coupling."], "structure": {"cell": {"a": 6.247}, "sites": [["Mg", "4a", 0, 0, 0], ["Ti", "4b", 0.5, 0.5, 0.5], ["Ir", "4c", 0.25, 0.25, 0.25], ["Ga", "4d", 0.75, 0.75, 0.75]], "relaxed_in": "r²SCAN", "starting_structure": "a calculated one from the Open Quantum Materials Database"}, "values": {"conductivity_W_per_m_K": 3.5, "isotopically_pure_conductivity_W_per_m_K": 3.5, "conductivity_in_100_nm_grains_W_per_m_K": 2.9, "frequency_below_which_heat_is_carried_in_100_nm_grains_cm-1": {"50%": 60, "90%": 137}, "percent_of_heat_by_the_lowest_three_branches_in_100_nm_grains": 80, "lattice_thermal_diffusivity_mm2_per_s": 1.4, "isochoric_heat_capacity_MJ_per_m3_K": 2.49, "heat_carriers": {"median_free_path_nm": 8.3, "median_speed_km_per_s": 2.2, "median_lifetime_ps": 4.2, "percent_of_heat_capacity_that_carries_half_the_heat": 3.0}, "frequency_below_which_heat_is_carried_cm-1": {"50%": 56, "90%": 116}, "percent_of_heat_by_frequency_cm-1": {"0 to 20": 4, "20 to 40": 23, "40 to 60": 29, "60 to 80": 17, "80 to 100": 11, "100 to 120": 7, "120 to 140": 2, "140 to 160": 3, "160 to 180": 0, "over 180": 5}, "percent_of_heat_by_branch": {"1": 32, "2": 21, "3": 30, "4": 5, "5": 3, "6": 5, "7 to 12": 5}, "modes_that_carry_the_most_heat": [{"branch": 3, "at": "q = (1/15, 1/15, 1/15)", "equivalent_wavevectors": 8, "frequency_cm-1": 32, "speed_km_per_s": 5.0, "lifetime_ps": 20, "percent_of_heat": 4.5}, {"branch": 3, "at": "q = (2/15, 0, 0)", "equivalent_wavevectors": 6, "frequency_cm-1": 30, "speed_km_per_s": 4.0, "lifetime_ps": 42, "percent_of_heat": 4.3}, {"branch": 3, "at": "q = (1/5, 1/15, 1/15)", "equivalent_wavevectors": 24, "frequency_cm-1": 54, "speed_km_per_s": 4.0, "lifetime_ps": 9.6, "percent_of_heat": 3.0}, {"branch": 1, "at": "q = (1/5, 1/15, 1/15)", "equivalent_wavevectors": 24, "frequency_cm-1": 27, "speed_km_per_s": 2.9, "lifetime_ps": 14, "percent_of_heat": 2.3}, {"branch": 1, "at": "q = (4/15, 2/15, 0)", "equivalent_wavevectors": 24, "frequency_cm-1": 32, "speed_km_per_s": 3.3, "lifetime_ps": 11, "percent_of_heat": 2.0}, {"branch": 3, "at": "q = (2/15, 2/15, 0)", "equivalent_wavevectors": 12, "frequency_cm-1": 49, "speed_km_per_s": 4.2, "lifetime_ps": 10, "percent_of_heat": 1.9}, {"branch": 1, "at": "q = (1/3, 1/5, 1/15)", "equivalent_wavevectors": 48, "frequency_cm-1": 37, "speed_km_per_s": 2.7, "lifetime_ps": 7.6, "percent_of_heat": 1.8}, {"branch": 1, "at": "q = (1/15, 1/15, 1/15)", "equivalent_wavevectors": 8, "frequency_cm-1": 13, "speed_km_per_s": 2.2, "lifetime_ps": 40, "percent_of_heat": 1.7}], "heat_capacity_weighted_anharmonic_linewidth_percent_of_frequency": 2.6, "cubic_forces_at_classical_thermal_displacements_percent_of_harmonic": 16, "four_phonon_percent_of_heat_carrying_phonons_scattering": 17, "tunnelling_percent_of_conductivity": 7}, "ground_state": {"method": "r²SCAN", "program": "dft", "energy_above_hull_meV_per_atom": 87, "magnetic_order": "none"}, "notes_on_the_results": {"notes": ["The conductivity would be 21% higher without four-phonon scattering, and 1% higher in the relaxation-time approximation.", "Our own correction for the longest sound waves, which phono3py's mesh samples poorly, gives 7% of the conductivity.", "The grains' walls are taken to scatter every phonon. The conductivity in grains includes 0.22 W/(m K) of tunnelling, which was calculated again with the walls' scattering added to the modes' widths.", "Tunnelling isn't calculated again for the mean values without four-phonon scattering and with one isotope of each element, but is held at 0.23 W/(m K).", "By the fitted force constants, the lowest optical mode at Γ is 108 cm⁻¹, with 50% of its kinetic energy on Ga and 39% on Ir; and the lowest mode of the waves that double the cell, at X, is 42 cm⁻¹, moving the atoms mostly across the wavevector, with 51% of its kinetic energy on Ir and 38% on Ga. A mode can be low because its atoms are heavy, so these shares needn't show which atom is held most loosely.", "A separate calculation of its harmonic spectrum, by frozen waves, found no imaginary mode at its own wavevectors."]}, "run_times": {"this_property": ["Drawing of randomly displaced supercells: 1 s on 4 vCPUs (AMD EPYC).", "r²SCAN single point, 80 runs: from 9 s (16 atoms, 96 k-points) to 49 s (32 atoms, 96 k-points) on 16 vCPUs (AMD EPYC), summing to 25 min.", "r²SCAN single point, 8 runs (16 atoms): from 16 s (4×4×4 k-mesh) to 30 s (72 k-points) on 4 vCPUs (AMD EPYC), summing to 3.3 min.", "phono3py and FourPhonon, phonon Boltzmann transport with three-phonon scattering and randomly sampled four-phonon processes, after a fit of force constants to given forces (4 atoms, 3,375 three-phonon q-points): 2.0 min on 16 vCPUs (AMD EPYC).", "Together these used 7.3 vCPU-hours."]}}